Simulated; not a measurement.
{"formula": "SrRh2O4", "space_group": "Pnma", "property": "band gap", "method": {"name": "HSE06, without phonons or spin–orbit coupling, but for the values that name the coupling", "program": "dft", "known_error": "In our tests on 13 compounds of Ru, Rh or Os without moments, to which it gave under 2.3 eV, HSE06's gap was always wider than the measured one, by 0.35 eV on average."}, "notes": ["Coordinates of k are in the reciprocal axes of the conventional cell."], "structure": {"cell": {"a": 9.256, "b": 3.168, "c": 10.967}, "sites": [["Sr", "4c", 0.2369, 0.25, 0.1612], ["Rh", "4c", 0.0557, 0.25, 0.3868], ["Rh", "4c", 0.087, 0.25, 0.9015], ["O", "4c", 0.08, 0.25, 0.5728], ["O", "4c", 0.3058, 0.25, 0.842], ["O", "4c", 0.385, 0.25, 0.5212], ["O", "4c", 0.4657, 0.25, 0.2892]], "relaxed_in": "r²SCAN", "starting_structure": "a calculated one from the Alexandria database"}, "values": {"band_gap_eV": 2.48, "gap_type": "direct", "valence_top_at": "Γ", "conduction_bottom_at": "Γ", "least_direct_gap_eV": 2.48, "band_gap_with_spin_orbit_eV": 2.49}, "ground_state": {"method": "r²SCAN", "program": "dft", "energy_above_hull_meV_per_atom": 0, "band_gap_eV": 0.96, "magnetic_order": "none"}, "notes_on_the_results": {"notes": ["The valence bands are as high at a point near k = (0.27, 0, 0), to within 0.01 eV.", "The gap with spin–orbit coupling is HSE06's, plus the 0.01 eV that the coupling adds to the gap in r²SCAN on this structure."]}, "run_times": {"this_property": ["HSE06 single point with band energies (28 atoms, 48 k-points, bands at 2 k-points): 68 s on 16 vCPUs (AMD EPYC).", "r²SCAN+SOC single point with band energies (28 atoms, 60 k-points, with a search for the band edges over many further k-points): 33 s on 16 vCPUs (AMD EPYC).", "Together these used 27 vCPU-minutes.", "Of these, the runs added for a study of the band edges with spin–orbit coupling (methods run: r²SCAN+SOC) used 8.8 vCPU-minutes.", "A calculation may also rest on runs that weren't added for it."]}}